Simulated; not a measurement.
{"formula": "Cs4OBrF", "space_group": "P2_1/m", "property": "relaxed structure and formation energy", "method": {"name": "r²SCAN+rVV10", "program": "dft"}, "notes": ["The hull is built from a list of measured and predicted phases of these elements, in the same method. Most of those were relaxed by a learned potential and then loosely by DFT, which in a few left the potential's cell as it was.", "A label such as Cs1 counts that element's sites, in the structure's order.", "The formation energy is relative to bcc Cs, O₂ molecules, solid Br₂ and F₂ molecules.", "Our list of phases has no other structure of this formula, so none was compared.", "The gap in r²SCAN+rVV10 is typically 20 to 30% too narrow, by our tests."], "structure": {"cell": {"a": 7.394, "b": 7.338, "c": 9.108, "beta": 97.89}, "sites": [["Cs", "2e", -0.0081, 0.25, 0.407], ["Cs", "2e", 0.188, 0.25, 0.8523], ["Cs", "4f", 0.4201, 0.5001, 0.3033], ["O", "2e", 0.3315, 0.25, 0.5629], ["Br", "2e", 0.7036, 0.25, 0.0515], ["F", "2e", 0.8626, 0.25, 0.6694]], "relaxed_in": "r²SCAN+rVV10", "before_relaxation": {"source": "a calculated one from the Alexandria database", "space_group": "P2_1/m", "cell": {"a": 7.793, "b": 7.713, "c": 9.383, "beta": 101.4}, "sites": [["Cs", "2e", 0.0042, 0.25, 0.415], ["Cs", "2e", 0.2153, 0.25, 0.8401], ["Cs", "4f", 0.4033, 0.5066, 0.3037], ["O", "2e", 0.3457, 0.25, 0.5669], ["Br", "2e", 0.6796, 0.25, 0.0712], ["F", "2e", 0.8749, 0.25, 0.6687]]}}, "values": {"formation_energy_eV_per_atom": -1.881, "energy_above_hull_meV_per_atom": 78, "cohesive_energy_eV_per_atom": 3.07, "band_gap_eV": 1.95, "gap_is_direct": false, "least_direct_gap_eV": 2.04, "density_g_per_cm3": 4.39, "volume_Å3_per_atom": 34.96, "magnetic_order": "none", "dimensions_of_bonding": 3, "is_polar": false, "nearest_neighbours_Å": {"Cs–F": 2.69, "Cs–O": 2.71, "Cs–Br": 3.62}, "neighbours": {"Cs1": "1 F at 2.69 Å, 1 O at 2.71 Å (F–Cs–O 87°) and 1 Br at 3.62 Å [CsFOBr, flat, with angles of 87, 124 and 149°]", "Cs2": "1 F at 2.73 Å, 1 O at 2.97 Å (F–Cs–O 81°), 4 Br (2 at 3.83, 1 at 3.99 and 1 at 4.23 Å) and 3 Cs (2 at 3.86 and 1 at 4.12 Å)", "Cs3": "2 O at 2.76 and 3.13 Å, 1 F at 2.82 Å, 3 Cs (1 at 3.62 and 2 at 3.67 Å) and 2 Br at 3.72 and 3.79 Å", "O": "6 Cs at 2.71 to 3.13 Å", "Br": "9 Cs at 3.62 to 4.23 Å", "F": "4 Cs (1 at 2.69, 1 at 2.73 and 2 at 2.82 Å)"}, "lowest_mixture_of_other_formulas": [{"formula": "Cs3OBr", "space_group": "P6_3/mmc", "share_of_atoms": 0.714, "formation_energy_eV_per_atom": -1.576, "structure_is_from": "the Materials Project"}, {"formula": "CsF", "space_group": "Fm-3m", "share_of_atoms": 0.286, "formation_energy_eV_per_atom": -2.919, "structure_is_from": "the Materials Project"}], "energy_above_that_mixture_meV_per_atom": 78}, "notes_on_the_results": {"notes": ["DFT reaches this structure both by itself and after a learned potential has taken the relaxation's first steps. No distortion of lower symmetry was looked for, except any that an order of spins or orbitals brings, so the crystal may be unstable against one.", "No moments survive from a start with parallel spins.", "The band gap is indirect, from a point near k = (0.27, 0.33, 0.22) to Γ. The least direct gap lies at Γ. Here k is in the reciprocal axes of the conventional cell."], "on_the_method": {"known_error": "On compounds with a large volume per atom in our tests, it missed measured formation enthalpies by 0.06 eV per atom and volumes by 1.7% on average. Its competing phases and elements may have used any of our builds. Put on one zero, their energies agreed within 0.13 meV per atom in nine of ten, but about one magnetic run in fifty ended in another state."}}, "run_times": {"relaxation_and_ground_state": ["The learned potential PET-MAD, first guess at the structure, which DFT may not use (14 atoms): 9 s on 4 vCPUs (AMD EPYC).", "r²SCAN+rVV10 single point, 3 runs (14 atoms): from 11 s (80 k-points) to 13 s (3×3×3 k-mesh, spin-polarised) on 16 vCPUs (Intel Xeon), summing to 36 s.", "r²SCAN+rVV10 relaxation, 3 runs (14 atoms): from 8 s (18 k-points, 2 steps) to 23 s (3×3×3 k-mesh, 8 steps) on 16 vCPUs (Intel Xeon), summing to 51 s.", "r²SCAN+rVV10 single point with band energies, 2 runs (14 atoms, 3×3×3 k-mesh): 11 s (bands at 20 k-points) and 19 s (bands at 74 k-points) on 16 vCPUs (Intel Xeon).", "Together these used 32 vCPU-minutes."]}}